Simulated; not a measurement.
{"formula": "Na3Li3CrBr8", "space_group": "C2/m", "property": "band gap", "method": {"name": "HSE06, without phonons or spin–orbit coupling", "program": "dft", "known_error": "In our tests on 44 magnetic insulators of 3d metals, HSE06 missed the measured gap, mostly an edge of absorption, by 0.7 eV on average, and was usually too wide."}, "notes": ["The least direct gap is taken within one spin.", "HSE06's band edges were sought on its k-mesh, at points where the ground state's bands lie at or near their edges, and where its own levels pointed to a narrower gap. So a place that symmetry doesn't fix is usually taken from those bands, and is only rough.", "Excitations within a partly filled d shell can absorb light far below this gap.", "Coordinates of k are in the reciprocal axes of the conventional cell.", "The remaining notes are on the crystal's structure and ground state.", "r²SCAN+U+rVV10 can choose the wrong magnetic order, or give one to a crystal that really has none.", "With a U, an order of the d orbitals can distort a crystal far more than it really does."], "values": {"band_gap_eV": 2.66, "gap_type": "indirect", "valence_top_at": "Γ", "conduction_bottom_at": "near k = (0, 0.5, 0.5)", "least_direct_gap_eV": 2.8, "least_direct_gap_at": "near k = (0, 0.48, 0.5)", "sizes_of_the_largest_moments_within_atomic_spheres_μB": {"Cr": 3.6}}, "structure": {"cell": {"a": 13.836, "b": 7.802, "c": 8.058, "beta": 124.25}, "sites": [["Na", "2a", 0, 0, 0], ["Na", "4e", 0.25, 0.25, 0], ["Li", "2d", 0, 0.5, 0.5], ["Li", "4f", 0.25, 0.25, 0.5], ["Cr", "2c", 0, 0, 0.5], ["Br", "4i", 0.2556, 0, 0.2691], ["Br", "4i", 0.2559, 0, 0.7401], ["Br", "8j", 0.0053, 0.2383, 0.2812]], "relaxed_in": "r²SCAN+U+rVV10 (U = 1 eV on Cr)", "starting_structure": "a calculated one from the Alexandria database"}, "ground_state": {"method": "r²SCAN+U+rVV10", "program": "dft", "energy_above_hull_meV_per_atom": 14, "band_gap_eV": 1.12, "magnetic_order": "ferromagnetic"}, "notes_on_the_results": {"notes": ["Both edges belong to the majority spin.", "The remaining notes are on the crystal's structure and ground state.", "The crystal's relaxation began in space group R-3m with 15 atoms in the primitive cell, and didn't keep that symmetry."]}, "run_times": {"this_property": ["HSE06 single point with band energies (15 atoms, 3×3×3 k-mesh, bands at 7 k-points, spin-polarised): 25 s on 16 vCPUs (AMD EPYC)."]}}